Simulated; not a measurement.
{"formula": "Cs2OsBr6", "space_group": "Fm-3m", "property": "magnetic ordering temperature, exchange couplings and magnons", "method": {"name": "r²SCAN+rVV10 fit to collinear orders' energies, with a classical Monte Carlo", "program": "The DFT code and UppASD 6.0.2", "known_error": "On insulators in our tests, it came within a quarter of the measured ordering temperature for 8 of 17, and was mostly too high."}, "notes": ["These values belong to the calculated collinear order, which may well not be the real one, and another order would have others.", "The couplings are from the energies of collinear orders, with the relaxed crystal held. 8 runs were made, in cells of up to 36 atoms. The k-meshes have 16 to 36 points.", "The Curie–Weiss temperature is much rougher than an ordering temperature, and can have the wrong sign where couplings compete.", "With the same couplings, quantum spins S would have mean-field and Curie–Weiss temperatures (S + 1)/S times as large as these classical ones.", "The values leave out spin–orbit coupling.", "The remaining notes are on the crystal's structure and ground state.", "Without a U, the gap in r²SCAN+rVV10 of a compound with moments on an open d shell can be several times too narrow.", "r²SCAN+rVV10 can choose the wrong magnetic order, or give one to a crystal that really has none."], "caution": "Some of these results are doubtful; see the notes after them.", "structure": {"cell": {"a": 10.579}, "sites": [["Cs", "8c", 0.25, 0.25, 0.25], ["Os", "4a", 0, 0, 0], ["Br", "24e", 0.2362, 0, 0]], "relaxed_in": "r²SCAN+rVV10", "starting_structure": "a calculated one, made by putting other elements into a structure from the Materials Project or the Crystallography Open Database and relaxing it with the learned potential PET-OMat"}, "values": {"curie_temperature_K": null}, "ground_state": {"method": "r²SCAN+rVV10", "program": "dft", "energy_above_hull_meV_per_atom": 0, "magnetic_order": "ferromagnetic"}, "notes_on_the_results": {"notes": ["Those differ slightly, which adds to the error of any difference between the runs, and can by itself fail a check.", "The fit is too poor for any of the figures below to be given as a value. Such a misfit comes from couplings of more than two spins, from orbitals that are filled differently in different orders, or from longer couplings than could be fitted.", "They are fitted to E = −Σ J e·e over pairs of unit vectors, so a positive J favours parallel spins. There is 1 coupling, out to 7.5 Å, which takes in those of longer bonds. The fit misses the energies by 2.0 meV per spin, where those energies span 13 meV per spin. The spins are Os 2.0 μB, by the orders' net moments.", "The chief couplings in meV, each with the first atom's number of such neighbours: Os–Os −1.43 (12 at 7.48 Å).", "All of one atom's couplings add up to: Os −17.2 meV.", "Cooled in UppASD, the model ends in a spiral or canted state, 11 meV per spin below this order. In that state the Os–Os pairs at 7.48 Å that are parallel in this order have a mean cosine of −0.33.", "In a classical Monte Carlo (UppASD) the cooled state orders at 7.6 K, against 22 K in mean field. That state isn't the collinear order that was calculated. In one direction its order has next to no stiffness, since its layers or chains are hardly coupled or since couplings cancel, and a lone layer or chain of such spins never quite orders. So the Monte Carlo's figure is only an estimate: the temperature at which the order spreads across the finite sample that was simulated, or across one of its layers. Whether and where the real crystal orders would depend on its anisotropy and on quantum fluctuations, which are left out. The Curie–Weiss temperature is −66 K for these classical spins.", "The remaining notes are on the crystal's structure and ground state.", "The ground state leaves out spin–orbit coupling, which is strong on Os, and can change or remove the moments, and with them the order and any gap.", "By the formula's charges, its Os has four 5d electrons, and in an octahedron spin–orbit coupling usually leaves such an ion with no moment (J = 0). So the real crystal may well have no moments on Os, and no order of them. In our tests K₂OsBr₆ and Ba₂YIrO₆ kept their moments even with the coupling, though both are really non-magnetic (Warzanowski et al., doi:10.1103/PhysRevB.108.125120, 2023; and Hammerath et al., arXiv:1707.06027, 2017)."]}, "run_times": {"this_property": ["r²SCAN+rVV10 single point, 6 runs (spin-polarised): from 9 s to 58 s (both of those: 36 atoms, 16 k-points) on 16 vCPUs, summing to 2.4 min.", "r²SCAN+rVV10 single point, 2 runs (18 atoms, 32 k-points, spin-polarised): 25 to 34 s each on 16 vCPUs (Intel Xeon).", "UppASD, classical Heisenberg Monte Carlo temperature scan with the model's ground state (1 spin and 6 couplings per cell, supercells of some thousands of spins): 31 s on 16 vCPUs (AMD EPYC).", "Together these used 63 vCPU-minutes."]}}